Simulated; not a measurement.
{"formula": "CuAlSe2", "space_group": "P-4m2", "property": "effective masses", "method": {"name": "r²SCAN+rVV10 without spin–orbit coupling or phonons, as the bare bands' conductivity masses, averaged over each edge's carriers at 300 K", "program": "The DFT code and BoltzTraP2 26.3.1", "known_error": "In our tests against HSE06 with spin–orbit coupling, r²SCAN's mean masses were 8% off for the electrons of 12 semiconductors and 13% off for the holes of nine, which were mostly too light."}, "notes": ["A carrier's mass is the harmonic mean over directions.", "The distance to the next band is the least at one k-point, among the states within 0.1 eV of the edge.", "Spin–orbit coupling splits a degenerate valence top, and can make the holes' density-of-states mass lighter.", "The remaining notes are on the crystal's structure and ground state.", "r²SCAN+rVV10 puts Cu's and Ag's filled d levels too high, so such a compound's gap is typically 0.6 to 1.1 eV too narrow, and can close."], "structure": {"cell": {"a": 3.868, "c": 5.691}, "sites": [["Cu", "1a", 0, 0, 0], ["Al", "1b", 0.5, 0.5, 0], ["Se", "2g", 0, 0.5, 0.2667]], "relaxed_in": "r²SCAN+rVV10", "starting_structure": "a calculated one from the Alexandria database"}, "values": {"electron_mass_mₑ": 0.23, "electron_masses_by_direction_mₑ": {"in the ab plane": 0.2, "along c": 0.32}, "electron_density_of_states_mass_mₑ": 0.23, "effective_density_of_conduction_states_at_300_K_per_cm3": 2.7e+18, "conduction_bottom_at": "Γ", "distance_to_the_next_conduction_band_eV": 0.7, "hole_mass_mₑ": 0.64, "hole_masses_by_direction_mₑ": {"in the ab plane": 0.5, "along c": 1.5}, "hole_density_of_states_mass_mₑ": 1.7, "effective_density_of_valence_states_at_300_K_per_cm3": 5.7e+19, "valence_top_at": "Γ", "distance_to_the_next_valence_band_eV": 0.0}, "ground_state": {"method": "r²SCAN+rVV10", "program": "dft", "energy_above_hull_meV_per_atom": 100, "magnetic_order": "none"}, "notes_on_the_results": {"notes": ["Two bands meet at the valence top.", "The remaining notes are on the crystal's structure and ground state.", "The crystal lies 100 meV per atom above another structure of this formula, a measured one (COD 1542202) in space group I-42d."]}, "run_times": {"this_property": ["r²SCAN+rVV10 single point with band energies, 6 runs (4 atoms, 100 k-points): from 8 s (bands at 188 k-points) to 15 s (bands at 75 k-points) on 4 vCPUs (AMD EPYC), summing to 67 s.", "BoltzTraP2, band interpolation and Boltzmann transport (4 atoms, 3 bands, 734 irreducible k-points): 48 s on 4 vCPUs (AMD EPYC).", "Together these used 7.7 vCPU-minutes."]}}